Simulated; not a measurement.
{"formula": "AgHg2InTe4", "space_group": "I-42m", "property": "dielectric response", "method": {"name": "r²SCAN perturbation theory for the field, and r²SCAN+rVV10 finite displacements for the vibrations, at 0 K", "program": "dft", "known_error": "In our tests against measurements, in r²SCAN, electronic permittivities were typically 5% off (81 crystals)."}, "notes": ["The remaining notes are on the crystal's structure and ground state.", "r²SCAN+rVV10 puts Cu's and Ag's filled d levels too high, so such a compound's gap is typically 0.6 to 1.1 eV too narrow, and can close."], "caution": "Some of these results are doubtful; see the notes after them.", "structure": {"cell": {"a": 6.501, "c": 12.904}, "sites": [["Ag", "2a", 0, 0, 0], ["Hg", "4d", 0, 0.5, 0.25], ["In", "2b", 0, 0, 0.5], ["Te", "8i", 0.2475, 0.2475, 0.1223]], "relaxed_in": "r²SCAN+rVV10", "starting_structure": "a calculated one, made by putting other elements into a structure from the Materials Project or the Crystallography Open Database and relaxing it with the learned potential PET-OMat"}, "values": {"static_permittivity": null, "electronic_permittivity": null, "ionic_permittivity": null, "refractive_index": null, "principal_refractive_indices": null, "birefringence": null, "reflectance_below_the_gap": null, "electronic_polarisability_Å3_per_formula_unit": null, "static_permittivity_tensor": null, "electronic_permittivity_tensor": null, "born_charges_e": null, "infrared_active_frequencies_cm-1": null, "permittivity_that_each_adds": null, "other_optical_frequencies_cm-1": null, "highest_polar_longitudinal_frequency_cm-1": null}, "ground_state": {"method": "r²SCAN+rVV10", "program": "dft", "energy_above_hull_meV_per_atom": 1, "magnetic_order": "none"}, "notes_on_the_results": {"notes": ["The numbers that follow are only as calculated, and are too unsure to count as results. In r²SCAN+rVV10 the gap is only 0.05 eV, which is too small for us to rely on the response to a field. The response to a field didn't converge with the k-points. The DFT code puts the error of ε∞ at 31.", "Electronic permittivity ε∞, with the ions held: 13.02 in the plane of a and b and 14.81 along c, with a mean of 13.62. Well below the gap and above the vibrations, the mean gives a refractive index of 3.690, and the birefringence is 0.240, with the higher index for a field along c.", "Born charges in e, as means over directions: Ag +1.27, Hg +2.98, In +2.84, Te −2.52 (principal values −3.01, −2.77 and −1.77).", "Static permittivity, with the ions free and the cell held: 20.8 in the plane of a and b and 19.8 along c, with a mean of 20.5. Of the 6.86 that the ions add to the mean permittivity, 2.16 comes from the vibration at 19 cm⁻¹ (kinetic energy 38% Hg, 31% Te and 24% Ag), 1.92 from that at 119 cm⁻¹ (68% Te and 26% Hg) and 0.71 from that at 97 cm⁻¹ (63% Hg and 21% Te). The polar vibrations' mean frequency, weighted by what each adds and taken over inverse squares, is 32 cm⁻¹.", "Optical vibrations at Γ, without the longitudinal shift, in cm⁻¹: 19* (×2), 22, 36* (×2), 45*, 94* (×2), 97*, 119* (×2), 121, 123, 126*, 132, 138* (×2), 144, 165*, 165* (×2). Those marked * are infrared-active. The lowest optical vibration's kinetic energy is 38% Hg, 31% Te and 24% Ag, and the highest one's 51% In and 48% Te. With the field that a long polar wave brings, the highest frequency in any direction is 171 cm⁻¹.", "The lowest frequency is too near zero to tell whether the crystal would distort, since for such a vibration a real one under 20 cm⁻¹ can't be told from an imaginary one.", "Spin–orbit coupling closes the gap in r²SCAN+rVV10, so these values, which leave it out, may be far off."]}, "run_times": {"this_property": ["r²SCAN+rVV10 finite-difference Γ-point phonons with their ground state (8 atoms, 147 k-points): 4.0 min on 16 vCPUs (Intel Xeon).", "r²SCAN DFPT permittivity and Born charges with their ground state (8 atoms, 147 k-points, 320-point k-mesh for the field's response in a reduced basis): 2.7 min on 16 vCPUs (AMD EPYC).", "r²SCAN DFPT permittivity and Born charges with their ground state (8 atoms, 600 k-points, 1,920-point k-mesh for the field's response in a reduced basis): 12 min on 32 vCPUs (Intel Xeon).", "Together these used 8.1 vCPU-hours."]}}